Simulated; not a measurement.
{"formula": "Mg2PdO4", "space_group": "Imma", "property": "Seebeck coefficient against doping and temperature", "of": {"carriers": "electrons"}, "method": {"name": "Boltzmann equation at a constant relaxation time, on r²SCAN's bands with spin–orbit coupling", "program": "The DFT code and BoltzTraP2 26.3.1", "known_error": "In our only tests with gaps over 1 eV in r²SCAN, on three oxides and TiCoSb, whose gaps reach 2.2 eV, it fell short of all 14 measured coefficients, typically by a third."}, "notes": ["BoltzTraP2 interpolated the bands from 220 k-points that symmetry leaves distinct, and misses further points near the edges by about 2 meV.", "Each mass is that of one parabolic band with as many electrons and the same conductivity or Seebeck coefficient. Those are of the electrons alone, and count the undoped crystal's own among them.", "The values without an axis are for grains of all orientations side by side.", "While one sign of carrier conducts, the coefficient depends on how the relaxation time changes with energy, and not on its length. The second set of values has scattering in proportion to the density of states, which in doped crystals missed measurements by more, nearly always falling short, and sometimes had the wrong sign.", "Doping only moves the Fermi level in the static crystal's bands, which is crude at 10²¹ per cm³. Phonon drag and polarons are left out, and whether the crystal can be so doped or so heated isn't calculated."], "caution": "Some of these results are doubtful; see the notes after them.", "structure": {"cell": {"a": 5.928, "b": 6.043, "c": 8.519}, "sites": [["Mg", "4c", 0.25, 0.25, 0.25], ["Mg", "4e", 0, 0.25, 0.6425], ["Pd", "4a", 0, 0, 0], ["O", "8h", 0, 0.0194, 0.2355], ["O", "8i", 0.2265, 0.25, 0.0029]], "relaxed_in": "r²SCAN", "starting_structure": "a calculated one, made by putting other elements into a structure from the Materials Project or the Crystallography Open Database and relaxing it with the learned potential PET-OMat"}, "values": {"net_doping_per_cm3": [1e+18, 1e+19, 1e+20, 1e+21], "seebeck_coefficient_microvolt_per_K": {"300 K": [-579, -382, -198, -68], "600 K": [-684, -486, -293, -127], "900 K": [-574, -543, -349, -168]}, "seebeck_coefficient_with_scattering_by_density_of_states_microvolt_per_K": {"300 K": [-506, -311, -138, -21], "600 K": [-611, -413, -222, -63], "900 K": [-547, -470, -277, -102]}, "seebeck_coefficient_by_axis_microvolt_per_K": {"a": {"300 K": [-590, -393, -207, -75], "600 K": [-696, -498, -303, -138], "900 K": [-502, -552, -360, -178]}, "b": {"300 K": [-571, -374, -194, -72], "600 K": [-685, -488, -295, -131], "900 K": [-712, -549, -353, -172]}, "c": {"300 K": [-580, -383, -195, -50], "600 K": [-665, -467, -272, -95], "900 K": [-436, -511, -319, -134]}}, "conductivity_over_relaxation_time_1e18_per_ohm_m_s": {"300 K": [0.035, 0.34, 3.3, 27], "600 K": [0.029, 0.29, 2.8, 24], "900 K": [0.034, 0.25, 2.4, 22]}, "conductivity_over_relaxation_time_by_axis_1e18_per_ohm_m_s": {"a": {"300 K": [0.032, 0.32, 3.1, 28], "600 K": [0.029, 0.29, 2.9, 26], "900 K": [0.039, 0.26, 2.6, 24]}, "b": {"300 K": [0.047, 0.47, 4.3, 35], "600 K": [0.038, 0.38, 3.7, 33], "900 K": [0.042, 0.33, 3.2, 29]}, "c": {"300 K": [0.025, 0.25, 2.4, 17], "600 K": [0.019, 0.19, 1.9, 14], "900 K": [0.022, 0.15, 1.4, 11]}}, "undoped_seebeck_coefficient_microvolt_per_K": {"600 K": -384, "900 K": -256}, "undoped_seebeck_coefficient_with_scattering_by_density_of_states_microvolt_per_K": {"600 K": -503, "900 K": -324}, "undoped_seebeck_coefficient_by_axis_microvolt_per_K": {"a": {"600 K": -115, "900 K": -75}, "b": {"600 K": -974, "900 K": -723}, "c": {"600 K": -101, "900 K": 7}}, "undoped_conductivity_over_relaxation_time_1e18_per_ohm_m_s": {"600 K": 0.00037, "900 K": 0.021}, "undoped_conductivity_over_relaxation_time_by_axis_1e18_per_ohm_m_s": {"a": {"600 K": 0.00045, "900 K": 0.027}, "b": {"600 K": 0.00035, "900 K": 0.02}, "c": {"600 K": 0.0003, "900 K": 0.016}}, "undoped_carriers_of_each_sign_per_cm3": {"600 K": 8600000000000000.0, "900 K": 5.7e+17}, "fermi_level_above_the_conduction_band_bottom_eV": {"300 K": [-0.11, -0.05, 0.02, 0.15], "600 K": [-0.28, -0.16, -0.04, 0.13], "900 K": [-0.46, -0.3, -0.12, 0.09]}, "conductivity_mass_in_electron_masses": {"300 K": [0.82, 0.82, 0.86, 1.1], "600 K": [0.97, 0.97, 0.99, 1.2], "900 K": [1.1, 1.1, 1.2, 1.3]}, "seebeck_mass_in_electron_masses": {"300 K": [1.9, 2.0, 2.0, 2.3], "600 K": [2.2, 2.2, 2.2, 2.4], "900 K": [2.3, 2.3, 2.3, 2.4]}, "highest_power_factor_over_relaxation_time_1e10_W_per_m_K2_s": {"300 K": 15, "600 K": 39, "900 K": 60}, "doping_at_that_power_factor_per_cm3": {"300 K": 3e+20, "600 K": 8e+20, "900 K": 1e+21}, "seebeck_coefficient_at_that_power_factor_microvolt_per_K": {"300 K": -129, "600 K": -140, "900 K": -168}, "gap_of_these_bands_eV": 1.07}, "ground_state": {"method": "r²SCAN", "program": "dft", "energy_above_hull_meV_per_atom": 17, "magnetic_order": "none"}, "notes_on_the_results": {"notes": ["The undoped crystal's own electrons and holes change the coefficient by 10 μV/K or more up to 10¹⁸ per cm³ at 900 K, and the second set's often at heavier doping and lower temperature too. Those values hang on the gap, and on giving electrons and holes the same relaxation time. r²SCAN usually makes a gap too narrow. HSE06 gives these bands a gap of 2.47 eV.", "The bands have a gap of 1.07 eV, against a gap of 1.06 eV without spin–orbit coupling.", "Within 0.3 eV of their bottom, the conduction bands have minima at a point near k = (0.51, 0.43, 0.01) (4 valleys) and at the zone-boundary point k = (0, 0, 1) (one valley, 0.15 eV higher). Here k is in the reciprocal axes of the conventional cell. Valleys with a barrier of under 15 meV between them count as one.", "The undoped values hang on the gap, and the coefficient above all on the assumption that electrons and holes have the same relaxation time. At 600 K they hold only for a perfect crystal, since a real one's defects can outnumber so few carriers. At 300 K the gap is too wide for the sums to give them.", "The highest power factor is sought among the dopings of 10¹⁷ to 10²¹ per cm³ that give the coefficient the carriers' own sign, and leave the Fermi level within 0.5 eV of the gap. At 900 K it is still rising at one of those limits.", "The remaining notes are on the crystal's structure and ground state.", "The crystal lies 17 meV per atom above another structure of this formula, one built by analogy with a form of Ni₂PdO₄, in space group Cmmm.", "In our tests on compounds of Rh, Ir, Pd, Pt or Au with oxygen or a halogen, so narrow a gap in r²SCAN was typically 45 to 65% narrower than HSE06's, which may itself be too wide."]}, "run_times": {"this_property": ["r²SCAN+SOC single point with band energies, 2 runs (14 atoms, 4×4×4 k-mesh): 16 s (bands at 37 k-points) and 22 s (bands at 54 k-points) on 16 vCPUs (AMD EPYC).", "r²SCAN+SOC single point with band energies (14 atoms, 4×4×4 k-mesh, bands at 165 k-points): 4 s on one H100 GPU.", "BoltzTraP2, band interpolation and Boltzmann transport (14 atoms, 10 bands, 220 irreducible k-points): 7 s on 4 vCPUs (Intel Xeon).", "BoltzTraP2, band interpolation and search for valleys (14 atoms, 10 bands, 220 irreducible k-points): 3 s on 4 vCPUs (Intel Xeon).", "Together these used 11 vCPU-minutes and 4 s of an H100."]}}